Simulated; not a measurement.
{"formula": "HfPd6Pt5", "space_group": "Immm", "property": "optical response and colour of a metal", "method": {"name": "r²SCAN", "program": "dft", "known_error": "In our tests on 21 metals, its reflectance near 633 nm missed the measured one by 4 percentage points in the median, but by 19 to 28 in copper, TiN and AuAl₂, and in an earlier test by 38 in VN."}, "notes": ["The spectrum is that of independent particles, without local fields or spin–orbit coupling. The free electrons' damping isn't calculated, but taken as 0.1 eV. The transitions between bands are smeared by 0.1 eV, and their lifetimes, which would smooth peaks and dips, are left out.", "A reflectance is a flat surface's at normal incidence, and the colour is that of its mirror reflection in daylight. They and ε are means over polarisations. The film is free-standing and has that mean ε, and the sunlight is AM1.5G. The sphere is far smaller than the wavelength, and a value for a range is a mean over photon energy.", "The lowest plasmon is taken as the first energy at which ε₁ rises through zero with an ε₂ under 2, or under 5 if that zero is sharp."], "structure": {"cell": {"a": 3.929, "b": 7.946, "c": 11.828}, "sites": [["Hf", "2a", 0, 0, 0], ["Pd", "4h", 0, 0.2544, 0.5], ["Pd", "8l", 0, 0.2478, 0.1674], ["Pt", "2d", 0.5, 0, 0.5], ["Pt", "4i", 0, 0, 0.3389], ["Pt", "4j", 0.5, 0, 0.1661]], "relaxed_in": "r²SCAN", "starting_structure": "a calculated one from the Alexandria database"}, "values": {"unscreened_plasma_energy_of_free_electrons_eV": 3.76, "least_unscreened_plasma_energy_over_polarisations_eV": 3.33, "polarisation_of_plasmon_and_onset": "along a", "lowest_plasmon_eV": null, "interband_onset_eV": null, "reflectance_percent": {"450 nm": 60, "550 nm": 66, "633 nm": 68, "650 nm": 69}, "permittivity_at_633_nm": {"ε1": -13, "ε2": 24}, "interband_ε2": {"0.5 eV": 130, "0.75 eV": 82, "1 eV": 63, "1.25 eV": 46, "1.5 eV": 36, "2 eV": 23, "3 eV": 13, "5 eV": 6.3}, "plasmonic_quality_−ε1/ε2_at_633_nm": 0.54, "colour_CIELAB": {"L*": 85, "a*": 0, "b*": 5, "C*": 5}, "sunlight_absorbed_by_an_opaque_piece_percent": 30, "daylight_through_a_10_nm_film_percent": 20, "width_of_hyperbolic_range_eV": 0.0, "absorption_of_a_small_sphere_in_water_um2_per_um3": {"400 to 700 nm": 14, "700 to 1350 nm": 3.1}, "mean_interband_ε2_from_800_to_2500_nm": 66}, "ground_state": {"method": "r²SCAN", "program": "dft", "energy_above_hull_meV_per_atom": 38, "magnetic_order": "none"}, "notes_on_the_results": {"notes": ["The free electrons' plasma energy is 3.76 eV (4.3 along a, 3.6 along b and 3.3 along c). The plasmon is given for light polarised along a, where the crystal conducts best. That polarisation's ε₁ first rises through zero at 8.15 eV, but with an ε₂ of 3.1 that is too damped to count as a plasmon. With such a loss a zero counts only if its width is under a fifth of its energy, and this one's width is more than that energy. That polarisation has no plasmon up to 24 eV.", "For light polarised along a, the ε₂ of the transitions between bands is already over 1 at 0.3 eV, the lowest energy that is looked at, so no onset is given.", "At 633 nm, depending on the polarisation, it reflects 71% along a, 65% along b and 68% along c, a contrast of 6 points.", "The absorption of a small sphere of it in water has no strong, clear peak between 0.5 and 5 eV, but rises to 84 μm² per μm³ by 5 eV. The sphere's plasmon needs ε₁ near −3.5 and a small ε₂."]}, "run_times": {"this_property": ["r²SCAN single point with independent-particle optics (12 atoms, 324 k-points, 162-point k-mesh for the optics, 231 bands, k·p interpolation between the k-points): 6.5 min on 4 vCPUs (Intel Xeon)."]}}